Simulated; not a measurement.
{"formula": "Cu2MgSiTe3S", "space_group": "Cm", "property": "surface energy and band edges", "of": {"face": "(1 1 0)", "terminations": ["half a plane of Te, with Mg at 0.94 Å beneath it as cut", "half a plane of Te, with Cu at 0.76 Å and Te at 1.36 Å beneath it as cut"]}, "method": {"name": "r²SCAN+rVV10 on a slab", "program": "dft"}, "notes": ["The cut leaves half of one plane on each side, and a face that ends in a whole plane can have very different values.", "The cut breaks 5.3 Cu–Te (2.57 to 2.59 Å), 4.0 Mg–Te (2.78 to 2.82 Å) and 1.3 Si–Te (2.54 Å) bonds per nm², for the two new faces together.", "The slab's two sides differ, so its energy and stress are their means, and any pair of numbers is in the order of the terminations.", "The slab is bare and stoichiometric. A learned potential (PET-OMat) chose its cut.", "The values leave out spin–orbit coupling.", "The remaining notes are on the crystal's structure and ground state.", "r²SCAN+rVV10 puts Cu's and Ag's filled d levels too high, so such a compound's gap is typically 0.6 to 1.1 eV too narrow, and can close."], "caution": "Some of these results are doubtful; see the notes after them.", "values": {"mean_surface_energy_J_per_m2": null, "ionisation_energy_eV": null, "electron_affinity_eV": null}, "structure": {"cell": {"a": 8.384, "b": 8.391, "c": 6.968, "beta": 125.8}, "sites": [["Cu", "4b", 0, 0.225, 0], ["Mg", "2a", 0.4545, 0, 0.4455], ["Si", "2a", 0.0048, 0, 0.4664], ["Te", "2a", 0.6314, 0, 0.2041], ["Te", "4b", 0.1253, 0.2365, 0.7413], ["S", "2a", 0.0916, 0, 0.2256]], "relaxed_in": "r²SCAN+rVV10", "starting_structure": "a calculated one from the Open Quantum Materials Database", "slab": {"atoms": 64, "thickness_A": 21.1, "surface_cell": {"a": 5.93, "b": 12.69, "gamma": 89.2}}}, "ground_state": {"method": "r²SCAN+rVV10", "program": "dft", "energy_above_hull_meV_per_atom": 87, "magnetic_order": "none"}, "notes_on_the_results": {"notes": ["As cut, the slab has an electric field inside, from a polar cut or from charge that passes between its sides, and it wasn't relaxed. Another termination of this face needn't have one. Such a field tilts a slab's levels, and makes its energy depend on its thickness. So its figures are unreliable, and none is given as a value."], "on_the_method": {"known_error": "None applies, since it gives no value."}}, "run_times": {"this_property": ["The learned potential PET-OMat, first guess at the structure, which DFT may not use (8 atoms): 10 s on 4 vCPUs (Intel Xeon).", "The learned potential PET-OMat, screening and relaxations of candidate slabs, 3 runs (at most 128 atoms): from 64 s (1 face) to 3.0 min (13 faces) on 16 vCPUs, summing to 5.2 min.", "r²SCAN+rVV10 single point, 18 runs: from 6 s (24 atoms, 9 k-points, cell with vacuum) to 5.9 min (64 atoms, 40 k-points, cell with vacuum) on 16 vCPUs, summing to 21 min.", "r²SCAN+rVV10 single point, 4 runs: from 16 s (8 atoms, 60 k-points) to 32 s (16 atoms, 40 k-points) on 4 vCPUs (Intel Xeon), summing to 97 s.", "r²SCAN+rVV10 single point, 2 runs: 10 s (8 atoms, 80 k-points) and 15 s (16 atoms, 30 k-points) on 4 vCPUs (AMD EPYC).", "r²SCAN+rVV10 single point (24 atoms, 16 k-points, cell with vacuum): 18 s on 16 vCPUs (AMD EPYC).", "r²SCAN+rVV10 single point (48 atoms, 6 k-points, cell with vacuum): 4 s on one H100 GPU.", "r²SCAN+rVV10 relaxation in a fixed cell (24 atoms, 9 k-points, cell with vacuum, 6 steps): 54 s on 4 vCPUs (AMD EPYC 9R45).", "r²SCAN+rVV10 relaxation in a fixed cell (48 atoms, 6 k-points, cell with vacuum, 6 steps): 6 s on one H100 GPU.", "r²SCAN+rVV10 relaxation in a fixed cell, 6 runs (cell with vacuum): from 19 s (24 atoms, 9 k-points, 8 steps) to 2.2 min (64 atoms, 6 k-points, 6 steps) on 16 vCPUs, summing to 7.5 min.", "r²SCAN+rVV10 single point with band energies, 4 runs (cell with vacuum): from 40 s (32 atoms, 16 k-points, bands at 38 k-points) to 4.4 min (64 atoms, 6 k-points, bands at 17 k-points) on 16 vCPUs, summing to 9.7 min.", "r²SCAN+rVV10 single point with band energies, 2 runs (8 atoms, bands at 1 k-point): 9 s (32 k-points) and 14 s (75 k-points) on 4 vCPUs (Intel Xeon).", "HSE06 single point with band energies (8 atoms, 75 k-points, bands at 5 k-points): 39 s on 16 vCPUs (AMD EPYC).", "HSE06 single point, 4 runs (cell with vacuum): from 45 s (24 atoms, 6 k-points) to 2.7 min (48 atoms, 4 k-points) on 16 vCPUs, summing to 5.5 min.", "Together these used 14 vCPU-hours and 10 s of an H100.", "These runs were for 5 cuts of its faces together."]}}